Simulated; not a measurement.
{"formula": "Y3In5O12", "space_group": "Ia-3d", "property": "lattice thermal conductivity", "of": {"temperature_K": 300}, "method": {"name": "the phonons' Boltzmann equation with three-phonon, four-phonon and isotope scattering, and wave-like tunnelling between branches, on forces from r²SCAN", "program": "The DFT code, phono3py 4.13 and FourPhonon 1.3, with our own scripts for the force constants", "known_error": "In our test of r²SCAN near 300 K on 7 crystals with such strongly damped phonons, it was typically a factor of 1.4 from the measured value, and mostly too low."}, "notes": ["The crystal is taken as perfectly ordered, and any mixing of its elements on one kind of site, as in a solid solution, would usually lower the conductivity, and greatly if their masses differ widely.", "The conductivity is a mean over directions, for the perfect lattice as it is at 0 K, whether or not that survives to this temperature.", "The force constants were fitted to the forces in 18 randomly displaced supercells, with Born charges found by perturbation theory with r²SCAN.", "The strongest bonds set the cubic forces' share, which says little of a loosely held atom.", "The carriers' medians are weighted by the heat that each mode carries, and that of the free path needn't be the product of the other two. These medians follow whichever modes still carry the heat, so more scattering can raise them.", "Branches are counted from the lowest at each wavevector.", "The phonons' mesh has 125 wavevectors, and a listed mode's share of the heat is that of all its equivalent wavevectors together. The modes nearest Γ also stand for the longer waves that the mesh misses, so their shares, and those of the lowest frequencies, depend on the mesh.", "Tunnelling between branches is in the conductivity, and is left out of the shares of the heat and of the medians.", "An element's sites are numbered in the order in which the structure lists them.", "Wavevectors q are in the reciprocal axes of the conventional cell.", "The remaining notes are on the crystal's structure and ground state.", "The gap of an oxide of Zn, Cd, In or tetravalent Sn in r²SCAN is often half the real one."], "caution": "Some of these results are doubtful; see the notes after them.", "structure": {"cell": {"a": 13.002}, "sites": [["Y", "24c", 0.125, 0, 0.25], ["In", "16a", 0, 0, 0], ["In", "24d", 0.375, 0, 0.25], ["O", "96h", 0.0208, 0.064, 0.6525]], "relaxed_in": "r²SCAN", "starting_structure": "a calculated one from the Alexandria database"}, "values": {"conductivity_W_per_m_K": 2.0, "isotopically_pure_conductivity_W_per_m_K": 2.0, "conductivity_in_100_nm_grains_W_per_m_K": 1.6, "frequency_below_which_heat_is_carried_in_100_nm_grains_cm-1": {"50%": 42, "90%": 169}, "percent_of_heat_by_the_lowest_three_branches_in_100_nm_grains": 62, "lattice_thermal_diffusivity_mm2_per_s": 0.82, "isochoric_heat_capacity_MJ_per_m3_K": 2.43, "heat_carriers": {"median_free_path_nm": 30, "median_speed_km_per_s": 2.7, "median_lifetime_ps": 9.5, "percent_of_heat_capacity_that_carries_half_the_heat": 0.3}, "frequency_below_which_heat_is_carried_cm-1": {"50%": 42, "90%": 135}, "percent_of_heat_by_frequency_cm-1": {"0 to 25": 27, "25 to 50": 41, "50 to 75": 12, "75 to 100": 6, "100 to 125": 3, "125 to 150": 2, "150 to 175": 2, "175 to 200": 1, "200 to 225": 1, "225 to 250": 1, "over 250": 5}, "percent_of_heat_by_branch": {"1": 27, "2": 27, "3": 19, "4": 1, "5": 1, "6": 1, "7 to 240": 24}, "modes_that_carry_the_most_heat": [{"branch": 3, "at": "q = (1/5, 1/5, 0)", "equivalent_wavevectors": 12, "frequency_cm-1": 42, "speed_km_per_s": 5.6, "lifetime_ps": 10.0, "percent_of_heat": 16.7}, {"branch": 1, "at": "q = (1/5, 1/5, 0)", "equivalent_wavevectors": 12, "frequency_cm-1": 21, "speed_km_per_s": 2.9, "lifetime_ps": 32, "percent_of_heat": 14.3}, {"branch": 2, "at": "q = (1/5, 1/5, 0)", "equivalent_wavevectors": 12, "frequency_cm-1": 22, "speed_km_per_s": 2.9, "lifetime_ps": 28, "percent_of_heat": 12.6}, {"branch": 2, "at": "q = (2/5, 1/5, 1/5)", "equivalent_wavevectors": 24, "frequency_cm-1": 37, "speed_km_per_s": 2.7, "lifetime_ps": 12, "percent_of_heat": 6.8}, {"branch": 1, "at": "q = (2/5, 1/5, 1/5)", "equivalent_wavevectors": 24, "frequency_cm-1": 36, "speed_km_per_s": 2.6, "lifetime_ps": 9.2, "percent_of_heat": 5.1}, {"branch": 2, "at": "q = (2/5, 0, 0)", "equivalent_wavevectors": 6, "frequency_cm-1": 30, "speed_km_per_s": 2.7, "lifetime_ps": 16, "percent_of_heat": 2.6}, {"branch": 1, "at": "q = (2/5, 0, 0)", "equivalent_wavevectors": 6, "frequency_cm-1": 30, "speed_km_per_s": 2.7, "lifetime_ps": 16, "percent_of_heat": 2.6}, {"branch": 2, "at": "q = (3/5, 1/5, 0)", "equivalent_wavevectors": 24, "frequency_cm-1": 45, "speed_km_per_s": 2.1, "lifetime_ps": 6.8, "percent_of_heat": 2.1}], "heat_capacity_weighted_anharmonic_linewidth_percent_of_frequency": 4.9, "cubic_forces_at_classical_thermal_displacements_percent_of_harmonic": 17, "four_phonon_percent_of_heat_carrying_phonons_scattering": 5, "tunnelling_percent_of_conductivity": 39}, "ground_state": {"method": "r²SCAN", "program": "dft", "energy_above_hull_meV_per_atom": 105, "magnetic_order": "none"}, "notes_on_the_results": {"notes": ["The conductivity would be 3% higher without four-phonon scattering, and unchanged in the relaxation-time approximation.", "Our own correction for the longest sound waves, which phono3py's mesh samples poorly, gives 13% of the conductivity.", "The grains' walls are taken to scatter every phonon. The conductivity in grains includes 0.79 W/(m K) of tunnelling, which was calculated again with the walls' scattering added to the modes' widths.", "Tunnelling isn't calculated again for the mean values without four-phonon scattering and with one isotope of each element, but is held at 0.79 W/(m K).", "By the fitted force constants, the lowest optical mode at Γ is 61 cm⁻¹, with 80% of its kinetic energy on In (52% on In2 and 28% on In1) and 15% on O; and the lowest mode of the waves that double the cell, at N, is 48 cm⁻¹, moving the atoms mostly across the wavevector, with 68% of its kinetic energy on In (44% on In2 and 24% on In1), 17% on Y and 15% on O. A mode can be low because its atoms are heavy, so these shares needn't show which atom is held most loosely.", "At 300 K its phonons are strongly damped. Heat then also shifts their frequencies, which is left out, and can change the value by a third or more.", "A separate calculation of its harmonic spectrum, by frozen waves, found no imaginary mode at its own wavevectors."]}, "run_times": {"this_property": ["Drawing of randomly displaced supercells: 5 s on 4 vCPUs (Intel Xeon).", "r²SCAN single point, 22 runs: from 39 s (240 atoms, 2 k-points) to 3.6 min (400 atoms, 2 k-points) on 16 vCPUs, summing to 31 min.", "r²SCAN DFPT permittivity and Born charges with their ground state (80 atoms, 3×3×3 k-mesh, further k-points of its own for the field's response): 2.0 min on 16 vCPUs (Intel Xeon).", "phono3py and FourPhonon, phonon Boltzmann transport with three-phonon scattering and randomly sampled four-phonon processes, after a fit of force constants to given forces (80 atoms, 125 three-phonon q-points): 11 min on 32 vCPUs (AMD EPYC).", "Together these used 15 vCPU-hours."]}}